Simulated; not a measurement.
{"material": "amorphous SiO₂/largely crystalline HfO₂ with an oxide layer of 75% Pa and 25% Ga", "family": "dipole layers between amorphous silica and largely crystalline hafnia", "design": {"dopant": "Pa", "codopant": "Ga", "share": 25}, "added_cations_1e14_per_cm2": {"Ga": 1.81, "Pa": 5.44}, "method": "Learned potentials made this structure. NEP89 quenched the two films, and PET-MAD relaxed them, and then, with every mass set to 25 u, melted the middle of the stack at 5000 K, held it at 3200 K for 4.5 ps, cooled it to 1400 K in 9 ps and then to 100 K, and relaxed it. r²SCAN at 500 eV (PAW, Γ point, dipole correction) then relaxed it for up to 12 steps, towards 0.12 eV/Å. Atoms tagged 0 stayed where the potentials put them, and those tagged 2 moved as one body. The undoped stacks' and crystalline oxides' values were calculated beforehand in the DFT code, with the same PAW files. A threshold shift is the vacuum step of a blank, which is the same stack with a layer of HfO₂, less this stack's.", "check_against_measurements": "This method missed its check: for six elements, differences between mean shifts were 0.32 V off, where 0.25 was allowed and predicting no change gives 0.44. That supports a large change's direction, and not its size. The other quantities are unchecked. No measured shift was compared for Ga. No measured shift was compared for Pa.", "limits": "There is no silicon channel, gate metal or fixed charge, and the layer was put at the interface by hand. The potentials have no explicit long-range electrostatics. PET-MAD's energies favour large dipoles more than r²SCAN's do, so it probably exaggerates differences between layers. The slab's free faces can set its gap. The melt's height is fixed by an assumed volume for each oxide, which the added thickness mostly repeats.", "note": "This is one small glass. Its step scatters from glass to glass by 0.6 to 1.2 V, depending on the layer, so only the mean of many is a prediction. A state's shares are as the DFT code divides it among the atoms, and another division would give other shares.", "zero_of_the_shifts": "The blank only adds HfO₂ to HfO₂, which should shift nothing, yet its vacuum step lies 0.26 ± 0.05 V from that of the stack with no layer, for an unknown cause. So the zero of these shifts is unsure by about that much, and those from the blank were mostly more negative than the measured ones. This layer's mean shift is negative from the blank and positive from the stack with no layer, so the calculation doesn't show which way it moves a threshold.", "threshold_shift_of_all_cells_V": {"mean": -0.136, "standard_error": 0.065, "cells": 128, "mean_from_the_stack_with_no_layer": 0.129}, "r2SCAN": {"vacuum_step_hafnia_less_silica_eV": -2.207, "slab_gap_eV": 2.634, "highest_filled_state_shares": {"O": 0.93, "Si": 0.0, "Hf": 0.06, "Pa": 0.0, "Ga": 0.01}, "lowest_empty_state_shares": {"O": 0.12, "Si": 0.0, "Hf": 0.01, "Pa": 0.87, "Ga": 0.0}, "threshold_shift_V": 0.599, "largest_force_left_eV_per_angstrom": 0.082, "dopants": {"Ga": {"effective_coordination_number": 3.83, "oxygen_bond_angstrom": 1.838, "share_of_its_oxygens_on_Si": 0.5, "share_of_its_oxygens_on_Hf": 0.38}, "Pa": {"effective_coordination_number": 5.84, "oxygen_bond_angstrom": 2.194, "share_of_its_oxygens_on_Si": 0.38, "share_of_its_oxygens_on_Hf": 0.55}}, "Si_O_Si_bridges": 40, "oxygens_on_one_Si": 16, "O_O_bonds": 0}, "structure_from_the_learned_potentials": {"cell_angstrom": [10.5, 10.5, 30.0], "elements": "O O O Si O Si O Si O O O Si Si O Si O Si O O Si O O O Si Si O O O Si Si O Si O Si O Si O Si O Si O O Si O Si O O O O Si O O O O O O O O O O Si O Si O Si O O O O O Si O Hf Hf O Hf O O O O O O Hf O Hf Hf O Hf O Hf O O O O O Hf Hf Hf O O Hf O Hf O O O O Hf Hf O O O Hf O O O Hf O O Hf O O O Hf O O O O O O Hf O Hf O O O Hf O O Hf O O Hf O O O Pa O O O O Ga Pa O O Ga Pa Pa Pa O Pa O O O O O O O O O", "tags": "11101001101000111110100100000011100101010110010010110101001111001000111022211212212212111122111211121212112121212212112221222121211121221212122111111111111111111111111111", "positions_angstrom": [[3.601, 3.109, 10.919], [5.302, 1.641, 12.597], [4.608, 0.747, 10.153], [3.048, 6.274, 8.728], [5.628, 5.621, 10.041], [3.704, 4.766, 6.262], [3.866, 1.414, 7.773], [4.835, 2.09, 11.092], [9.237, 0.33, 12.538], [5.513, 8.206, 5.648], [1.234, 6.863, 16.603], [8.765, 9.824, 6.58], [5.03, 0.634, 8.59], [2.208, 0.648, 5.824], [2.168, 9.772, 12.003], [0.783, 4.821, 12.822], [5.634, 7.077, 9.284], [8.552, 8.379, 11.851], [8.881, 1.834, 9.973], [8.962, 6.721, 6.772], [4.443, 8.378, 14.828], [8.94, 5.704, 8.051], [10.147, 10.12, 5.736], [2.338, 5.72, 17.004], [7.987, 1.631, 8.567], [7.657, 6.452, 5.801], [0.04, 3.918, 9.209], [5.44, 9.821, 7.698], [5.764, 9.775, 6.091], [8.961, 4.293, 8.848], [3.403, 8.864, 12.448], [6.943, 8.64, 11.605], [0.886, 1.397, 9.23], [3.611, 1.467, 6.172], [2.461, 5.691, 5.66], [4.403, 7.894, 13.295], [8.666, 0.412, 7.77], [0.046, 3.381, 12.885], [1.766, 6.825, 7.906], [0.927, 10.282, 9.381], [6.324, 6.992, 7.845], [8.088, 4.604, 10.171], [2.26, 1.899, 13.807], [6.371, 1.542, 8.64], [6.106, 6.777, 6.24], [6.824, 10.253, 11.551], [8.414, 3.063, 7.918], [5.112, 5.533, 5.836], [2.145, 9.864, 10.363], [1.471, 6.856, 6.297], [6.488, 8.117, 10.142], [10.079, 9.748, 10.147], [4.819, 0.511, 5.496], [6.141, 3.0, 10.647], [8.879, 8.308, 7.177], [2.321, 0.754, 12.653], [3.632, 4.993, 7.883], [3.628, 3.132, 5.85], [2.56, 5.815, 10.194], [0.462, 2.662, 11.472], [9.757, 9.493, 11.743], [5.928, 8.015, 12.687], [1.202, 9.896, 6.242], [1.726, 8.403, 5.763], [6.602, 4.55, 10.816], [1.096, 9.805, 7.847], [4.09, 7.516, 8.926], [7.354, 10.024, 5.764], [8.938, 3.401, 12.976], [3.047, 3.296, 13.468], [10.446, 2.45, 9.979], [10.402, 6.494, 6.03], [4.157, 9.415, 24.07], [9.414, 9.41, 24.082], [5.304, 0.662, 24.504], [3.043, 9.285, 20.362], [9.364, 4.22, 16.854], [0.378, 2.41, 22.686], [4.183, 8.376, 18.155], [5.63, 5.914, 22.685], [5.3, 4.165, 24.499], [7.215, 6.001, 18.929], [4.153, 5.911, 24.07], [8.16, 2.41, 22.499], [5.558, 0.782, 18.754], [1.495, 0.662, 22.968], [7.047, 4.167, 20.829], [3.206, 5.924, 20.423], [3.837, 6.383, 13.06], [8.516, 6.029, 20.44], [0.381, 9.412, 22.687], [8.155, 5.914, 22.498], [1.76, 0.602, 20.82], [1.769, 4.228, 20.751], [3.768, 5.994, 16.401], [1.49, 7.661, 22.964], [5.81, 4.186, 19.174], [3.24, 2.42, 20.434], [7.159, 2.735, 14.659], [2.864, 0.667, 24.443], [0.494, 0.624, 19.095], [0.057, 7.656, 24.497], [5.764, 7.588, 19.125], [5.3, 7.662, 24.501], [6.584, 0.823, 16.894], [7.079, 7.696, 20.851], [8.118, 0.662, 24.461], [7.97, 5.925, 16.839], [4.154, 2.411, 24.072], [4.329, 4.115, 20.739], [2.903, 5.908, 22.481], [4.007, 0.424, 17.619], [1.491, 4.16, 22.965], [2.909, 9.423, 22.482], [7.019, 2.357, 18.92], [5.635, 9.415, 22.69], [8.37, 2.333, 20.438], [6.422, 7.53, 16.932], [2.86, 4.163, 24.438], [9.412, 2.408, 24.082], [0.375, 5.909, 22.682], [1.837, 7.598, 20.831], [8.115, 7.663, 24.455], [6.745, 4.163, 22.981], [0.057, 4.159, 24.5], [7.005, 0.689, 20.847], [2.907, 2.41, 22.481], [9.632, 2.26, 18.676], [2.861, 7.664, 24.433], [9.535, 0.644, 20.636], [8.274, 9.523, 20.349], [9.085, 7.749, 16.733], [9.409, 5.908, 24.081], [4.375, 7.755, 20.656], [8.114, 4.161, 24.455], [8.164, 9.42, 22.5], [2.763, 1.778, 17.026], [0.061, 0.659, 24.502], [2.033, 5.927, 18.686], [6.749, 0.663, 22.985], [4.268, 0.543, 20.346], [5.634, 2.412, 22.691], [6.744, 7.663, 22.982], [1.103, 0.827, 17.204], [9.439, 9.73, 18.494], [9.719, 5.938, 18.616], [7.801, 9.562, 16.438], [1.613, 9.37, 18.881], [4.69, 5.834, 18.98], [9.552, 7.814, 20.258], [1.893, 4.125, 16.964], [7.583, 4.417, 13.745], [7.341, 1.142, 13.032], [2.947, 1.396, 15.148], [6.697, 4.241, 17.184], [4.536, 7.665, 16.453], [8.022, 2.546, 16.693], [0.265, 7.82, 18.294], [2.828, 4.796, 12.036], [7.808, 5.689, 14.96], [0.416, 4.079, 18.739], [9.013, 0.783, 16.12], [0.706, 9.118, 12.404], [7.266, 9.968, 14.502], [6.781, 9.481, 18.859], [1.816, 2.36, 18.989], [4.456, 2.678, 18.668], [6.534, 4.902, 12.374], [0.703, 2.402, 14.016], [9.545, 4.164, 20.441]]}, "structure_after_r2SCAN": {"cell_angstrom": [10.5, 10.5, 30.0], "elements": "O O O Si O Si O Si O O O Si Si O Si O Si O O Si O O O Si Si O O O Si Si O Si O Si O Si O Si O Si O O Si O Si O O O O Si O O O O O O O O O O Si O Si O Si O O O O O Si O Hf Hf O Hf O O O O O O Hf O Hf Hf O Hf O Hf O O O O O Hf Hf Hf O O Hf O Hf O O O O Hf Hf O O O Hf O O O Hf O O Hf O O O Hf O O O O O O Hf O Hf O O O Hf O O Hf O O Hf O O O Pa O O O O Ga Pa O O Ga Pa Pa Pa O Pa O O O O O O O O O", "tags": "11101001101000111110100100000011100101010110010010110101001111001000111022211212212212111122111211121212112121212212112221222121211121221212122111111111111111111111111111", "positions_angstrom": [[3.594, 3.102, 10.96], [5.374, 1.681, 12.577], [4.623, 0.749, 10.162], [3.048, 6.274, 8.728], [5.652, 5.633, 10.044], [3.704, 4.766, 6.262], [3.866, 1.414, 7.773], [4.854, 2.104, 11.076], [9.193, 0.243, 12.537], [5.513, 8.206, 5.648], [0.75, 6.733, 16.799], [8.765, 9.824, 6.58], [5.03, 0.634, 8.59], [2.208, 0.648, 5.824], [2.148, 9.703, 12.012], [0.649, 4.73, 12.846], [5.634, 7.077, 9.277], [8.539, 8.302, 11.838], [8.876, 1.821, 9.97], [8.962, 6.721, 6.772], [4.357, 8.206, 14.807], [8.94, 5.704, 8.051], [10.147, 10.12, 5.736], [1.901, 5.622, 17.12], [7.987, 1.631, 8.567], [7.657, 6.452, 5.801], [0.04, 3.918, 9.209], [5.44, 9.821, 7.698], [5.764, 9.775, 6.091], [8.961, 4.293, 8.848], [3.394, 8.783, 12.423], [6.92, 8.54, 11.634], [0.887, 1.384, 9.238], [3.611, 1.467, 6.172], [2.461, 5.691, 5.66], [4.36, 7.766, 13.255], [8.666, 0.412, 7.77], [-0.07, 3.28, 12.886], [1.766, 6.825, 7.906], [0.924, 10.268, 9.382], [6.324, 6.992, 7.845], [8.109, 4.594, 10.19], [2.15, 1.836, 13.843], [6.371, 1.542, 8.64], [6.106, 6.777, 6.24], [6.746, 10.149, 11.711], [8.414, 3.063, 7.918], [5.112, 5.533, 5.836], [2.136, 9.857, 10.382], [1.471, 6.856, 6.297], [6.475, 8.129, 10.14], [10.075, 9.719, 10.144], [4.819, 0.511, 5.496], [6.117, 3.03, 10.589], [8.879, 8.308, 7.177], [2.296, 0.648, 12.745], [3.632, 4.993, 7.883], [3.628, 3.132, 5.85], [2.559, 5.784, 10.198], [0.43, 2.626, 11.47], [9.744, 9.423, 11.727], [5.901, 7.856, 12.687], [1.202, 9.896, 6.242], [1.726, 8.403, 5.763], [6.612, 4.553, 10.814], [1.096, 9.805, 7.847], [4.09, 7.516, 8.926], [7.354, 10.024, 5.764], [8.82, 3.242, 12.993], [2.9, 3.226, 13.437], [10.432, 2.436, 9.96], [10.402, 6.494, 6.03], [3.718, 9.305, 24.194], [8.975, 9.3, 24.206], [4.865, 0.552, 24.628], [2.603, 9.225, 20.51], [8.944, 4.107, 17.144], [-0.061, 2.3, 22.81], [3.911, 8.309, 18.113], [5.191, 5.804, 22.809], [4.861, 4.055, 24.624], [6.818, 5.869, 19.028], [3.714, 5.802, 24.194], [7.721, 2.3, 22.624], [5.101, 0.647, 18.812], [1.056, 0.552, 23.092], [6.598, 4.061, 20.948], [2.802, 5.823, 20.538], [3.773, 6.27, 12.994], [8.072, 5.895, 20.58], [-0.058, 9.302, 22.811], [7.716, 5.804, 22.623], [1.326, 0.498, 20.943], [1.331, 4.129, 20.869], [3.301, 5.934, 16.463], [1.051, 7.551, 23.088], [5.394, 4.08, 19.275], [2.822, 2.308, 20.557], [7.09, 2.647, 14.761], [2.425, 0.557, 24.567], [0.084, 0.519, 19.166], [-0.382, 7.547, 24.622], [5.361, 7.469, 19.185], [4.861, 7.553, 24.625], [6.149, 0.655, 16.985], [6.617, 7.575, 20.965], [7.679, 0.553, 24.585], [7.626, 5.808, 16.944], [3.716, 2.302, 24.196], [3.896, 4.016, 20.842], [2.464, 5.799, 22.605], [3.515, 0.367, 17.747], [1.052, 4.05, 23.089], [2.47, 9.313, 22.607], [6.592, 2.228, 19.022], [5.196, 9.305, 22.815], [7.941, 2.201, 20.566], [6.081, 7.354, 16.979], [2.422, 4.053, 24.563], [8.973, 2.298, 24.206], [-0.064, 5.799, 22.806], [1.364, 7.495, 20.902], [7.676, 7.553, 24.58], [6.306, 4.053, 23.106], [-0.382, 4.049, 24.624], [6.578, 0.564, 20.977], [2.469, 2.3, 22.606], [9.224, 2.154, 18.838], [2.422, 7.554, 24.557], [9.116, 0.53, 20.764], [7.865, 9.408, 20.486], [8.682, 7.626, 17.005], [8.97, 5.798, 24.205], [3.916, 7.671, 20.684], [7.675, 4.052, 24.58], [7.725, 9.31, 22.624], [2.345, 1.776, 17.118], [-0.378, 0.549, 24.627], [1.636, 5.815, 18.816], [6.311, 0.554, 23.109], [3.844, 0.423, 20.452], [5.195, 2.302, 22.816], [6.306, 7.553, 23.106], [0.682, 0.835, 17.277], [9.124, 9.558, 18.681], [9.391, 5.828, 18.902], [7.414, 9.403, 16.601], [1.264, 9.292, 18.963], [4.276, 5.725, 19.078], [9.103, 7.701, 20.469], [1.513, 4.015, 17.104], [7.489, 4.292, 13.785], [7.314, 1.011, 13.138], [2.752, 1.436, 15.262], [6.28, 4.117, 17.271], [4.203, 7.529, 16.449], [7.577, 2.42, 16.882], [-0.091, 7.685, 18.587], [2.679, 4.724, 12.013], [7.616, 5.516, 15.074], [-0.001, 3.956, 18.915], [8.593, 0.648, 16.482], [0.687, 9.03, 12.395], [7.17, 9.874, 14.614], [6.427, 9.359, 18.932], [1.404, 2.261, 19.132], [4.046, 2.571, 18.785], [6.553, 4.879, 12.381], [0.572, 2.281, 14.004], [9.097, 4.018, 20.602]]}, "run_times": ["melt and quench of 2 cells with the learned potential PET-MAD, 64 runs (170 atoms): 2,707 to 6,638 s each on 4 vCPUs (AMD EPYC, Intel Xeon).", "r²SCAN relaxation, 128 runs (170 atoms): 291 to 1,567 s each on 16 vCPUs (AMD EPYC, Intel Xeon).", "HSE06 single point, 4 runs (170 atoms): 476 to 1,054 s each on 16 vCPUs (AMD EPYC, Intel Xeon)."]}